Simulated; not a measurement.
{"formula": "Tl4AlF7", "space_group": "C2/m", "property": "electric field gradients and quadrupole couplings", "method": {"name": "r²SCAN+rVV10", "program": "our DFT code", "known_error": "In our tests on 74 crystals, 83 quadrupole couplings of various elements lay typically 10% from the measured ones, and within 25% four times in five, though small ones can be far off."}, "notes": ["The gradients are for atoms at rest. Vzz is the tensor's principal value of largest size. A coupling is the size of eQVzz/h, for the isotope's tabulated quadrupole moment Q (Stone, IAEA, INDC(NDS)-0833, 2021). A site's number counts its element's sites in the structure's order.", "Spin–orbit coupling is left out, which can move the gradients at and beside Tl. In our tests it moved some heavy elements' by next to nothing, and Bi's in Bi₂Se₃ by over half.", "We haven't compared a gradient at Tl1 and Tl2 with measurement, so the known error doesn't cover it.", "The remaining notes are on the crystal's structure and ground state.", "Without spin–orbit coupling, the gap in r²SCAN+rVV10 of a halide of Tl or Pb is typically about 10% too narrow.", "With spin–orbit coupling a gap in r²SCAN+rVV10 is usually too narrow, so it needn't be nearer the real one than the gap without."], "caution": "The crystal's structure or ground state is in some doubt; see the notes after the results.", "values": {"sites": {"Tl1": {"Vzz_1e21_V_per_m2": -17.3, "asymmetry": 0.55}, "Tl2": {"Vzz_1e21_V_per_m2": -10.1, "asymmetry": 0.38}, "Al": {"Vzz_1e21_V_per_m2": 2.51, "asymmetry": 0.18, "Vzz_axis": "along b (towards a neighbouring F)", "isotope": "27Al", "quadrupole_coupling_size_MHz": 8.91, "highest_NQR_line_MHz": 2.66}, "F1": {"Vzz_1e21_V_per_m2": 10.6, "asymmetry": 0.2}, "F2": {"Vzz_1e21_V_per_m2": 4.78, "asymmetry": 0.17}, "F3": {"Vzz_1e21_V_per_m2": 5.54, "asymmetry": 0.06}, "F4": {"Vzz_1e21_V_per_m2": 1.56, "asymmetry": 0.27}}}, "structure": {"cell": {"a": 12.967, "b": 3.733, "c": 11.175, "beta": 126.47}, "sites": [["Tl", "4i", 0.2182, 0, 0.6332], ["Tl", "4i", 0.4158, 0, 0.1968], ["Al", "2a", 0, 0, 0], ["F", "2b", 0, 0.5, 0], ["F", "4i", 0.0813, 0, 0.1974], ["F", "4i", 0.148, 0, 1.022], ["F", "4i", 0.3565, 0, 0.5541]], "relaxed_in": "r²SCAN+rVV10", "starting_structure": "a calculated one from the Alexandria database"}, "ground_state": {"method": "r²SCAN+rVV10", "program": "our DFT code", "energy_above_hull_meV_per_atom": 35, "magnetic_order": "none"}, "repeats": [{"of": "a calculation of field gradients", "report": ["Electric field gradients at Al, by VASP in r²SCAN+rVV10, for the crystal at rest. Vzz is the tensor's principal value of largest size, in 10²¹ V/m², and η its asymmetry. C_Q is the size of eQVzz/h, for ²⁷Al, which has spin 5/2 and Q = +146.6 mb. Every atom is held where it was in our DFT code's calculation of the field gradients.", "Al: Vzz = +2.81 along b (towards a neighbouring F) and η = 0.22, so ²⁷Al has C_Q = 9.96 MHz and its highest NQR line at 2.96 MHz.", "Vzz at other sites: Tl1 −16.5, Tl2 −5.80, F1 +10.7, F2 +4.82, F3 +5.60, F4 +1.60.", "Spin–orbit coupling is left out, which can move the gradients at and beside Tl.", "In our tests in r²SCAN, gradients of over 10²¹ V/m² differed between the two codes by 2.5% in the median, and by 14% or more at one site in ten.", "The number of sites follows from the structure, which the repeat holds, so it isn't checked."]}], "notes_on_the_results": {"notes": ["By Löwdin's projections, Al's p orbital along the axis of Vzz holds 0.37 electrons, and the two across it 0.39 each on average. These counts move charge from anions to cations, so they compare only between sites with like neighbours, and to about 0.03 electron. In our tests an imbalance of under 0.2 electron followed the gradient poorly.", "The remaining notes are on the crystal's structure and ground state.", "The crystal's relaxation moved far from the starting structure.", "The crystal's strongest bonds, judged by their lengths, formed layers before its relaxation, and now form a three-dimensional network."]}, "run_times": {"this_property": ["Our DFT code, r²SCAN+rVV10 single point with electric field gradients (12 atoms, 180 k-points): 12 s on 16 vCPUs (Intel Xeon).", "Our DFT code, r²SCAN+rVV10 single point (12 atoms, 180 k-points): 8 s on 16 vCPUs (Intel Xeon).", "Together these used 5.3 vCPU-minutes."]}}